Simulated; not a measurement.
{"formula": "C14H30CoN2O16", "space_group": "P-1", "property": "refractive index and optical absorption", "method": {"name": "r²SCAN+U+rVV10 by independent particles, moved to HSE06's gap, without excitons, local fields, phonons or spin–orbit coupling", "program": "dft", "known_error": "We have no test on magnets, and in our tests on 54 other crystals with direct gaps over 1.2 eV, it missed the refractive index measured below the gap by 3% on average."}, "notes": ["In a magnet one shift for all transitions is crude, and those within an ion's own shell, which colour many such crystals, are missing. Local fields would lower the index and the absorption most for light polarised perpendicular to its chains.", "The onsets share the error of HSE06's gap. In our tests on 44 magnetic insulators of 3d metals, HSE06 missed the measured gap, mostly an edge of absorption, by 0.7 eV on average, and was usually too wide.", "Coordinates of k are in the reciprocal axes of the conventional cell.", "The remaining notes are on the crystal's structure and ground state.", "In our tests on oxides, the gap in r²SCAN with a U missed measured ones by 0.5 eV on average, and was about as often too wide as too narrow.", "r²SCAN+U+rVV10 can choose the wrong magnetic order, or give one to a crystal that really has none."], "caution": "The crystal's structure or ground state is in some doubt; see the notes after the results.", "values": {"refractive_index_at_long_wavelengths": 1.66, "electronic_permittivity": 2.76, "refractive_index_at_589_nm": 1.69, "refractive_index_at_589_nm_by_polarisation": {"at 33° from b": 1.58, "at 38° from c": 1.74, "at 57° from b": 1.76}, "birefringence_at_long_wavelengths": 0.157, "birefringence_at_589_nm": 0.179, "abbe_number": 30, "onset_of_direct_absorption_at_1_per_μm_eV": 4.04, "onset_above_band_gap_eV": 0.07, "onset_of_direct_absorption_at_10_per_μm_eV": 4.52, "direct_absorption_at_589_nm_per_μm": 0, "efficiency_of_an_ideal_solar_cell_0.5_μm_thick_by_direct_absorption_percent": 0.0}, "structure": {"cell": {"a": 6.631, "b": 8.567, "c": 9.851, "alpha": 103.53, "beta": 100.2, "gamma": 105.62}, "sites": [["N", "2i", 0.1739, 0.0521, 0.6289], ["H", "2i", -0.0082, 0.1915, 0.7241], ["H", "2i", -0.0126, 0.4636, 0.8991], ["H", "2i", 0.0806, 0.251, 0.5796], ["H", "2i", 0.1266, 0.9638, 0.6829], ["H", "2i", 0.2054, 0.2801, 0.9508], ["H", "2i", 0.2899, 0.8525, 0.0027], ["H", "2i", 0.219, 0.5483, 0.8875], ["H", "2i", 0.2714, 0.0786, 0.4425], ["H", "2i", 0.3148, 0.9056, 0.4978], ["H", "2i", 0.3524, 0.9946, 0.1574], ["H", "2i", 0.3299, 0.7651, 0.1964], ["H", "2i", 0.3264, 0.1384, 0.6897], ["H", "2i", 0.382, 0.5701, 0.4906], ["H", "2i", 0.3661, 0.6122, 0.2497], ["H", "2i", 0.3779, 0.2117, 0.0218], ["Co", "1a", 0, 0, 0], ["C", "2i", 0.0125, 0.1429, 0.6172], ["C", "2i", 0.055, 0.4152, 0.3795], ["C", "2i", 0.1249, 0.3201, 0.2576], ["C", "2i", 0.1627, 0.6235, 0.6162], ["C", "2i", 0.2008, 0.9745, 0.4839], ["C", "2i", 0.2141, 0.5396, 0.4949], ["C", "2i", 0.3452, 0.7503, 0.7392], ["O", "2i", 0.0228, 0.161, 0.2067], ["O", "2i", 0.1293, 0.451, 0.9108], ["O", "2i", 0.2318, 0.8976, 0.0828], ["O", "2i", 0.2408, 0.1752, 0.9472], ["O", "2i", 0.2772, 0.4002, 0.2171], ["O", "2i", 0.3599, 0.7311, 0.864], ["O", "2i", 0.4127, 0.7373, 0.2735], ["O", "2i", 0.4742, 0.8654, 0.7093]], "relaxed_in": "r²SCAN+U+rVV10 (U = 2.3 eV on Co)", "starting_structure": "a measured one from the Crystallography Open Database"}, "ground_state": {"method": "r²SCAN+U+rVV10", "program": "dft", "energy_above_hull_meV_per_atom": 98, "magnetic_order": "ferromagnetic", "kind_of_order_is_decided_in_this_method": false}, "notes_on_the_results": {"notes": ["Every transition is moved up by 0.85 eV, which makes the least direct gap 4.00 eV, as in HSE06. The band gap in HSE06 is 3.97 eV, and without phonons nothing is absorbed between the two.", "The transition across r²SCAN+U+rVV10's least direct gap, at the zone-boundary point k = (0.5, −0.5, 0), is forbidden or nearly so: its Kane energy 2|p|²/m is under 0.01 eV. The first transition at that point whose mean Kane energy is 1 eV or more lies 0.65 eV higher.", "Some polarisation reaches 1 per μm at 4.01 eV, and at 5.10 eV all of them do, a spread of 1.09 eV. The first polarisation lies at 50° from b and the last at 38° from c, 72° apart. In between, the strongest absorption falls back to 0.10 per μm, at 4.41 eV.", "Up to 11 eV, the mean ε₂, smoothed, has 6 peaks, of which the lowest in energy and the most prominent are 1.7 at 4.7 eV, 1.4 at 5.4 eV, 1.3 at 5.9 eV and 1.5 at 8.2 eV.", "The remaining notes are on the crystal's structure and ground state.", "Its volume ends 5% smaller and its cell's b ends 6% shorter than in the measured structure from which it began. The calculation leaves out thermal and zero-point expansion.", "The lowest calculated mixture of competing phases rests on the fitted energy of Co, with which that metal's compounds are usually off by 0.1 eV for each of its atoms, and seldom by over 0.3. Alloys and other metal-rich compounds of Co are left out in r²SCAN+U+rVV10, and one of them might lower the mixture.", "The magnetic order is undecided, since the lowest states are too close to rank with confidence."]}, "run_times": {"this_property": ["HSE06 single point with band energies (63 atoms, 12 k-points, bands at 7 k-points, spin-polarised): 2.2 min on 16 vCPUs (AMD EPYC).", "r²SCAN+U+rVV10 single point with independent-particle optics (63 atoms, 96 k-points, 140 empty bands, spin-polarised): 75 min on 16 vCPUs (AMD EPYC).", "r²SCAN+U+rVV10 single point with independent-particle optics (63 atoms, 96 k-points, 1 k-point for the optics, 89 empty bands, spin-polarised): 10 min on 32 vCPUs (AMD EPYC).", "Together these used 26 vCPU-hours."]}}